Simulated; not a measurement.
{"formula": "NaSrBO3", "space_group": "P2_1/c", "property": "lattice thermal conductivity", "of": {"temperature_K": 300}, "method": {"name": "the phonons' Boltzmann equation with three-phonon, four-phonon and isotope scattering, and wave-like tunnelling between branches, on forces from r²SCAN", "program": "The DFT code, phono3py 4.13 and FourPhonon 1.3, with our own scripts for the force constants", "known_error": "In our test of r²SCAN near 300 K on 44 crystals that are bonded in three dimensions, it lay typically 13% above single crystals' measured values and 50% above polycrystals', and one in ten was off by a factor of 2."}, "notes": ["The crystal is taken as perfectly ordered, and any mixing of its elements on one kind of site, as in a solid solution, would usually lower the conductivity, and greatly if their masses differ widely.", "The conductivity is a mean over directions, for the perfect lattice as it is at 0 K, whether or not that survives to this temperature.", "The force constants were fitted to the forces in 70 randomly displaced supercells, with Born charges found by perturbation theory with r²SCAN.", "The strongest bonds set the cubic forces' share, which says little of a loosely held atom.", "The carriers' medians are weighted by the heat that each mode carries, and that of the free path needn't be the product of the other two. These medians follow whichever modes still carry the heat, so more scattering can raise them.", "Branches are counted from the lowest at each wavevector.", "The phonons' mesh has 245 wavevectors, and a listed mode's share of the heat is that of all its equivalent wavevectors together. The modes nearest Γ also stand for the longer waves that the mesh misses, so their shares, and those of the lowest frequencies, depend on the mesh. The four-phonon rates are sampled at random, so the lifetime and share of a mode that is scattered mostly that way can be far off.", "Tunnelling between branches is in the conductivity, and is left out of the shares of the heat and of the medians.", "An element's sites are numbered in the order in which the structure lists them.", "Wavevectors q are in the reciprocal axes of the conventional cell.", "The remaining notes are on the crystal's structure and ground state.", "The gap in r²SCAN is typically 20 to 30% too narrow, by our tests."], "structure": {"cell": {"a": 5.32, "b": 9.24, "c": 6.033, "beta": 100.67}, "sites": [["Na", "4e", 0.2432, 0.2415, 0.4648], ["Sr", "4e", 0.2537, 0.5858, 0.2832], ["B", "4e", 0.2523, 0.5808, 0.7612], ["O", "4e", 0.0705, 0.645, 0.8647], ["O", "4e", 0.2275, 0.0607, 0.1882], ["O", "4e", 0.4599, 0.6581, 0.7175]], "relaxed_in": "r²SCAN", "starting_structure": "a calculated one from the Materials Project"}, "values": {"conductivity_W_per_m_K": 1.8, "conductivity_by_axis_W_per_m_K": {"a": 1.9, "b": 1.7, "c": 1.8}, "principal_conductivities_W_per_m_K": [1.4, 1.7, 2.2], "isotopically_pure_conductivity_W_per_m_K": 1.8, "conductivity_in_100_nm_grains_W_per_m_K": 1.6, "conductivity_by_axis_within_one_100_nm_grain_W_per_m_K": {"a": 1.8, "b": 1.5, "c": 1.6}, "frequency_below_which_heat_is_carried_in_100_nm_grains_cm-1": {"50%": 72, "90%": 265}, "percent_of_heat_by_the_lowest_three_branches_in_100_nm_grains": 60, "lattice_thermal_diffusivity_mm2_per_s": 0.72, "isochoric_heat_capacity_MJ_per_m3_K": 2.44, "heat_carriers": {"median_free_path_nm": 6.8, "median_speed_km_per_s": 2.8, "median_lifetime_ps": 2.4, "percent_of_heat_capacity_that_carries_half_the_heat": 0.99}, "frequency_below_which_heat_is_carried_cm-1": {"50%": 70, "90%": 253}, "percent_of_heat_by_frequency_cm-1": {"0 to 50": 32, "50 to 100": 37, "100 to 150": 9, "150 to 200": 6, "200 to 250": 5, "250 to 300": 5, "300 to 350": 3, "over 350": 2}, "percent_of_heat_by_branch": {"1": 20, "2": 24, "3": 21, "4": 3, "5": 2, "6": 1, "7 to 72": 29}, "modes_that_carry_the_most_heat": [{"branch": 3, "at": "q = (0, 0, 1/7)", "equivalent_wavevectors": 2, "frequency_cm-1": 44, "speed_km_per_s": 5.4, "lifetime_ps": 7.1, "percent_of_heat": 3.4}, {"branch": 2, "at": "q = (0, 1/5, 1/7)", "equivalent_wavevectors": 4, "frequency_cm-1": 40, "speed_km_per_s": 3.6, "lifetime_ps": 9.1, "percent_of_heat": 3.2}, {"branch": 3, "at": "q = (1/7, 0, 0)", "equivalent_wavevectors": 2, "frequency_cm-1": 57, "speed_km_per_s": 6.0, "lifetime_ps": 4.4, "percent_of_heat": 3.1}, {"branch": 3, "at": "q = (1/7, 1/5, 0)", "equivalent_wavevectors": 4, "frequency_cm-1": 72, "speed_km_per_s": 5.4, "lifetime_ps": 3.1, "percent_of_heat": 2.7}, {"branch": 2, "at": "q = (0, 1/5, 0)", "equivalent_wavevectors": 2, "frequency_cm-1": 29, "speed_km_per_s": 3.9, "lifetime_ps": 11, "percent_of_heat": 2.3}, {"branch": 3, "at": "q = (0, 1/5, 0)", "equivalent_wavevectors": 2, "frequency_cm-1": 43, "speed_km_per_s": 5.3, "lifetime_ps": 5.5, "percent_of_heat": 2.2}, {"branch": 2, "at": "q = (1/7, 0, 0)", "equivalent_wavevectors": 2, "frequency_cm-1": 34, "speed_km_per_s": 3.7, "lifetime_ps": 7.5, "percent_of_heat": 2.0}, {"branch": 3, "at": "q = (1/7, 0, −1/7)", "equivalent_wavevectors": 2, "frequency_cm-1": 70, "speed_km_per_s": 5.7, "lifetime_ps": 3.4, "percent_of_heat": 1.9}], "heat_capacity_weighted_anharmonic_linewidth_percent_of_frequency": 3.8, "cubic_forces_at_classical_thermal_displacements_percent_of_harmonic": 15, "four_phonon_percent_of_heat_carrying_phonons_scattering": 16, "tunnelling_percent_of_conductivity": 29}, "ground_state": {"method": "r²SCAN", "program": "dft", "energy_above_hull_meV_per_atom": 0, "magnetic_order": "none"}, "notes_on_the_results": {"notes": ["The direction of the lowest principal value lies 35° from the normal to a and b.", "The conductivity would be 15% higher without four-phonon scattering, and unchanged in the relaxation-time approximation.", "Our own correction for the longest sound waves, which phono3py's mesh samples poorly, gives 11% of the conductivity.", "The grains' walls are taken to scatter every phonon. The conductivity in grains includes 0.51 W/(m K) of tunnelling, which was calculated again with the walls' scattering added to the modes' widths. The values by axis within one grain include tunnelling.", "Tunnelling isn't calculated again for the mean values without four-phonon scattering and with one isotope of each element, but is held at 0.51 W/(m K).", "By the fitted force constants, the lowest optical mode at Γ is 89 cm⁻¹, moving the atoms mostly along c, with 50% of its kinetic energy on Sr, 35% on O (17% on O3) and 13% on Na; and the lowest mode of the waves that double the cell, at q = (0, 1/2, 0), is 46 cm⁻¹, moving the atoms mostly along c, with 51% of its kinetic energy on Sr, 30% on O (11% on O2 and 11% on O3) and 14% on Na. A mode can be low because its atoms are heavy, so these shares needn't show which atom is held most loosely.", "A separate calculation of its harmonic spectrum, by frozen waves, found no imaginary mode at its own wavevectors."]}, "run_times": {"this_property": ["Drawing of randomly displaced supercells: 3 s on 4 vCPUs (AMD EPYC).", "r²SCAN single point, 68 runs: from 8 s (120 atoms, 2 k-points) to 26 s (120 atoms, 4 k-points) on 16 vCPUs (AMD EPYC), summing to 15 min.", "r²SCAN single point, 6 runs (72 atoms, 4 k-points): 17 to 21 s each on 4 vCPUs (AMD EPYC), summing to 1.9 min.", "r²SCAN DFPT permittivity and Born charges with their ground state (24 atoms, 32 k-points, further k-points of its own for the field's response): 69 s on 4 vCPUs (Intel Xeon 6975P-C).", "phono3py and FourPhonon, phonon Boltzmann transport with three-phonon scattering and randomly sampled four-phonon processes, after a fit of force constants to given forces (24 atoms, 245 three-phonon q-points): 7.2 min on 16 vCPUs (Intel Xeon).", "Together these used 6.3 vCPU-hours."]}}